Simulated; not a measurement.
{"formula": "La5Co3", "space_group": "P-1", "property": "magnetic ground state among collinear orders", "method": {"name": "r²SCAN", "program": "dft", "known_error": "On metals of V to Ni other than oxides and halides in our tests, it told rightly whether a magnet has a net moment or is an antiferromagnet in 82 of 96, made strong magnets' net moments 14% too large on average, and gave moments to 13 of 22 that have no magnetic order. Its competing phases and elements may have used any of our builds. Put on one zero, their energies agreed within 0.13 meV per atom in nine of ten, but about one magnetic run in fifty ended in another state."}, "notes": ["The moments are spins alone, and a site's is that within a sphere whose radius is about 0.4 of its atom's shortest bond.", "A label such as La1 counts that element's sites, in the structure's order.", "r²SCAN puts the magnetic metals Cr, Fe and Co too low in energy beside many of their compounds, so one that has been made can seem unstable, most of all where that element is among its competing phases.", "Plain r²SCAN's moments in the antiferromagnetic metals that we tested were about right where the measured ones are large, but 1 to 2 μB too high where those are about 2 μB or less. Plain r²SCAN also gives moments, small or large, to many metals that have no magnetic order."], "caution": "Some of these results are doubtful; see the notes after them.", "structure": {"cell": {"a": 6.61, "b": 7.228, "c": 9.457, "alpha": 85.9, "beta": 76.85, "gamma": 75.25}, "sites": [["La", "2i", 0.0188, 0.2973, 0.3318], ["La", "2i", 0.1212, 0.7953, 0.2526], ["La", "2i", 0.276, 0.4461, 0.9471], ["La", "2i", 0.3901, 0.9011, 0.8247], ["La", "2i", 0.4795, 0.2515, 0.5325], ["Co", "2i", 0.0344, 0.1391, 0.0247], ["Co", "2i", 0.1899, 0.9857, 0.5252], ["Co", "2i", 0.4121, 0.4545, 0.2405]], "relaxed_in": "r²SCAN", "starting_structure": "a calculated one from the Alexandria database"}, "values": {"magnetic_order": "antiferromagnetic", "kind_of_order_is_decided_in_this_method": true, "net_moment_μB_per_formula_unit": 0.0, "site_moments_μB": {"La1": [0.06, -0.06], "La2": [0.04, -0.04], "La4": [0.06, -0.06], "Co1": [1.41, -1.41], "Co2": [0.11, -0.11], "Co3": [0.14, -0.14]}, "list_of_orders": [{"order": "the ground state's order (spins opposed in none of the Co1–Co1 pairs at 2.27 Å, all at 5.12 Å, all at 5.92 Å and none at 9.01 Å)", "energy_meV_per_magnetic_atom": -7.1}, {"order": "spins opposed in none of the Co1–Co1 pairs at 2.27 Å, all at 5.12 Å, all at 5.92 Å and all at 9.01 Å", "energy_meV_per_magnetic_atom": -6.9}, {"order": "parallel spins", "energy_meV_per_magnetic_atom": 0}, {"order": "spins opposed in none of the Co1–Co1 pairs at 2.27 Å, none at 5.12 Å, none at 5.92 Å and half at 9.01 Å", "energy_meV_per_magnetic_atom": 0.3}, {"order": "spins opposed in all of the Co1–Co1 pairs at 2.27 Å, all at 5.12 Å, none at 5.92 Å and all at 9.01 Å (0.7 μB on Co)", "energy_meV_per_magnetic_atom": 140}]}, "ground_state": {"method": "r²SCAN", "program": "dft", "energy_above_hull_meV_per_atom": 95}, "notes_on_the_results": {"notes": ["By their coarse meshes of k-points, the list's energies can be several meV off.", "Spins are parallel out to 2.27 Å, and opposed in all of the Co1–Co1 pairs at 5.12 Å and in all at 5.89 Å. The spins form alternating (1 −1 2) layers, 3.3 Å apart.", "This is the lowest state found from 18 collinear starts. The list's distances and energies, per magnetic atom, are from rougher runs with fewer k-points, on the structure relaxed from parallel spins. With the two compared states relaxed and with the full k-points, this state lies 9.8 meV per magnetic atom below parallel spins. The list leaves out further states, from +2.5 up. The atoms that count as magnetic here are 1/3 of the Co."]}}